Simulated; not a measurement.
{"formula": "CsTl2CuBr5", "space_group": "I422", "property": "electric field gradients and quadrupole couplings", "method": {"name": "r²SCAN+U+rVV10 (U = 3 eV on Cu)", "program": "dft", "known_error": "In our tests on 74 crystals, none a known magnet or with a U, 83 quadrupole couplings lay typically 10% from the measured ones, but small ones can be far off, and in four salts with nearly degenerate d orbitals Fe's Mössbauer splittings were mostly 1.6 to 3 times too large."}, "notes": ["The gradients are for atoms at rest. Vzz is the tensor's principal value of largest size. A coupling is the size of eQVzz/h, for the isotope's tabulated quadrupole moment Q (Stone, IAEA, INDC(NDS)-0833, 2021). A site's number counts its element's sites in the structure's order.", "Spin–orbit coupling is left out, which can move the gradients at and beside Tl. In our tests it moved some heavy elements' by next to nothing, and Bi's in Bi₂Se₃ by over half.", "We haven't compared a gradient at Tl with measurement, so the known error doesn't cover it.", "The gradients are those of the magnetic state, whose order, uneven filling of the orbitals or slight distortion can give a site a gradient or an asymmetry that the structure's symmetry forbids. Where it makes a site's atoms differ, the largest is given. An NQR line leaves out the hyperfine field of that order, which would split it.", "The remaining notes are on the crystal's structure and ground state.", "In our tests on five chlorides and bromides, the gap in r²SCAN with a U was up to 1.5 eV too narrow.", "r²SCAN+U+rVV10 can choose the wrong magnetic order, or give one to a crystal that really has none.", "Where Cu is beyond divalent, the gap and the moments can be false: r²SCAN with a U gave both to LaCuO₃, whose films are paramagnetic metals (Wang et al., arXiv:2504.07369, 2025).", "With a U, an order of the d orbitals can distort a crystal far more than it really does."], "caution": "The crystal's structure or ground state is in some doubt; see the notes after the results.", "structure": {"cell": {"a": 8.79, "c": 14.93}, "sites": [["Cs", "2a", 0, 0, 0], ["Cs", "2b", 0, 0, 0.5], ["Tl", "8j", 0.162, 0.662, 0.25], ["Cu", "4c", 0, 0.5, 0], ["Br", "4e", 0, 0, 0.2575], ["Br", "16k", 0.135, 0.3448, 0.1047]], "relaxed_in": "r²SCAN+U+rVV10 (U = 3 eV on Cu)", "starting_structure": "a calculated one from the Alexandria database"}, "values": {"sites": {"Cs1": {"Vzz_1e21_V_per_m2": 0.51, "asymmetry": 0.0, "isotope": "133Cs", "quadrupole_coupling_size_MHz": 0.042, "highest_NQR_line_MHz": 0.009}, "Cs2": {"Vzz_1e21_V_per_m2": -5.09, "asymmetry": 0.02, "isotope": "133Cs", "quadrupole_coupling_size_MHz": 0.422, "highest_NQR_line_MHz": 0.09}, "Tl": {"Vzz_1e21_V_per_m2": -7.62, "asymmetry": 0.39}, "Cu": {"Vzz_1e21_V_per_m2": -12.9, "asymmetry": 0.16, "Vzz_axis": "at right angles to c", "isotope": "63Cu", "quadrupole_coupling_size_MHz": 68.8, "highest_NQR_line_MHz": 34.6}, "Br1": {"Vzz_1e21_V_per_m2": -8.3, "asymmetry": 0.12, "isotope": "79Br", "quadrupole_coupling_size_MHz": 62.0, "highest_NQR_line_MHz": 31.1}, "Br2": {"Vzz_1e21_V_per_m2": 24.2, "asymmetry": 0.24, "isotope": "79Br", "quadrupole_coupling_size_MHz": 181, "highest_NQR_line_MHz": 91.2}}}, "ground_state": {"method": "r²SCAN+U+rVV10", "program": "dft", "energy_above_hull_meV_per_atom": 22, "magnetic_order": "antiferromagnetic"}, "notes_on_the_results": {"notes": ["By Löwdin's projections, Cu's d orbitals hold 9.58 electrons, and dxy + dx²−y² − (dxz + dyz)/2 − dz² is −0.38, with z along the axis of Vzz. These counts move charge from anions to cations, so they compare only between sites with like neighbours, and to about 0.03 electron. A positive imbalance makes Vzz more positive, but uneven p orbitals, which aren't counted, often outweigh it.", "The remaining notes are on the crystal's structure and ground state.", "The crystal's relaxation began in space group I4/mcm with 18 atoms in the primitive cell, and didn't keep that symmetry.", "The electrons with a U may settle in several states, and this is the lowest that a search found in this cell.", "The ground state's band edges weren't searched for again with spin–orbit coupling, so its gap with that may be too wide."]}, "run_times": {"this_property": ["r²SCAN+U+rVV10 single point with electric field gradients (36 atoms, 108 k-points, spin-polarised): 3.0 min on 16 vCPUs (Intel Xeon).", "r²SCAN+U+rVV10 single point (36 atoms, 108 k-points, spin-polarised): 5.2 min on 16 vCPUs (Intel Xeon).", "Together these used 2.2 vCPU-hours."]}}